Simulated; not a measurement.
{"formula": "Rb2ZrF6", "space_group": "P-3m1", "property": "relaxed structure and ground state", "method": {"name": "B3LYP", "program": "dft", "in_general": "The crystal is relaxed with density functional theory in a plane-wave PAW code, using B3LYP, a hybrid functional that was fitted to molecules, with a fifth of exact exchange, with spin. DFT starts from a learned potential's guess (PET-MAD or PET-OMat) where that lies near the starting structure, and from the starting structure too where the guess goes far. A few collinear magnetic orders are tried wherever a moment survives, and the relaxation keeps the starting symmetry unless such an order lowers it. All this is at 0 K, for perfectly ordered crystals, without zero-point energy, spin–orbit coupling, a Hubbard U or long-range dispersion forces. Here r²SCAN relaxes each crystal first and searches its magnetic orders. B3LYP then relaxes it again on a coarser k-mesh, and its energy is corrected to the usual mesh by the change that r²SCAN shows between the two. In HSE06, where we tested it, that leaves an error of about 2 meV per atom in an insulator, and up to 20 in a metal. Where both functionals give a crystal no moments and a gap of over 0.15 eV, and r²SCAN shows that the coarser mesh displaces its structure, that is corrected in the same way."}, "structure": {"cell": {"a": 6.26, "c": 4.925}, "sites": [["Rb", "2d", "1/3", "2/3", 0.3198], ["Zr", "1a", 0, 0, 0], ["F", "6i", 0.1559, 0.8441, 0.774]], "relaxed_in": "B3LYP", "starting_structure": "a measured one from the Crystallography Open Database", "before_relaxation": {"space_group": "P-3m1", "cell": {"a": 6.16, "c": 4.82}, "sites": [["Rb", "2d", "1/3", "2/3", 0.309], ["Zr", "1a", 0, 0, 0], ["F", "6i", 0.167, 0.833, 0.794]]}}, "values": {"volume_Å3_per_atom": 18.57, "density_g_per_cm3": 3.74, "formation_energy_eV_per_atom": -3.683, "band_gap_eV": 9.31, "least_direct_gap_eV": 9.32, "magnetic_order": "none"}, "measured": ["Measured at an unlisted temperature: a = 6.160 Å and c = 4.820 Å (Bode and Teufer, Zeitschrift für anorganische und allgemeine Chemie 283, 18, 1956; COD 1534286). The relaxed volume is 5.5% larger. In the measured cell, the relaxed fractional coordinates put every atom within 0.16 Å of its measured place."], "notes_on_the_results": {"notes": ["Relaxed Rb₂ZrF₆: space group P-3m1, 9 atoms in the primitive cell, 18.57 Å³ per atom, 3.74 g/cm³", "Neighbours: Rb has 12 F (3 at 2.95, 6 at 3.17 and 3 at 3.31 Å) [RbF₁₂ anticuboctahedron]. Zr has 6 F at 2.02 Å [ZrF₆ octahedron]. F has 1 Zr at 2.02 Å and 4 Rb (1 at 2.95, 2 at 3.17 and 1 at 3.31 Å). The shortest Rb–Zr distance is 3.94 Å.", "Formation energy: −3.683 eV per atom, from bcc Rb (space group Im-3m), hcp Zr (space group P6_3/mmc) and F₂ molecules.", "Magnetism: no moments.", "r²SCAN had relaxed the crystal to 17.22 Å³ per atom.", "Band gap (B3LYP): 9.31 eV, indirect, from a point near k = (0, 0.22, 0.31) to Γ. The least direct gap is 9.32 eV, at Γ. On this structure r²SCAN's gap is 7.61 eV, and its least direct gap is 7.62 eV. Here k is in the reciprocal axes of the conventional cell."]}, "run_times": {"this_calculation": ["r²SCAN single point, 4 runs (9 atoms): from 3 s (36 k-points) to 11 s (80 k-points, spin-polarised) on 4 vCPUs, summing to 29 s.", "r²SCAN relaxation (9 atoms, 80 k-points, 3 steps): 5 s on 4 vCPUs (AMD EPYC).", "B3LYP relaxation (9 atoms, 36 k-points, 6 steps): 59 s on 16 vCPUs (AMD EPYC).", "r²SCAN single point with band energies, 2 runs (9 atoms, 80 k-points): 3 s (bands at 15 k-points) and 6 s (bands at 69 k-points) on 4 vCPUs (AMD EPYC).", "B3LYP single point with band energies (9 atoms, 36 k-points, bands at 1 k-point): 9 s on 16 vCPUs (AMD EPYC).", "Together these used 21 vCPU-minutes."]}}